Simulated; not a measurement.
{"formula": "Ba2CuF6", "space_group": "I4/mmm", "property": "surface energy and band edges", "of": {"face": "(1 0 2)", "terminations": ["1.5 F (out of CuF4), with Ba at 0.75 Å, half a plane of F at 0.95 Å and Ba at 1.09 Å beneath it as cut", "half a plane of F, with CuF2.5 (out of CuF4) at 0.89 Å and Ba at 1.64 Å beneath it as cut"]}, "method": {"name": "r²SCAN on a slab", "program": "dft"}, "notes": ["The cut isn't flat, but goes round some atoms.", "The cut breaks 24.7 Ba–F (2.61 to 3.09 Å) and 2.7 Cu–F (2.09 Å) bonds per nm², for the two new faces together.", "The slab's two sides differ, so its energy and stress are their means, and any pair of numbers is in the order of the terminations.", "The slab is bare and stoichiometric. A learned potential (PET-OMat) chose its cut.", "The remaining notes are on the crystal's structure and ground state.", "A measured crystal that otherwise matches it is reported with a distortion to a lower symmetry, which the calculated one lacks.", "A real form can lie above another if it is made at high pressure or temperature. DFT can also misrank two forms, as r²SCAN puts rutile above anatase, and hcp Co above bcc.", "r²SCAN can choose the wrong magnetic order, or give one to a crystal that really has none."], "caution": "Some of these results are doubtful; see the notes after them.", "structure": {"cell": {"a": 4.181, "c": 15.354}, "sites": [["Ba", "4e", 0, 0, 0.352], ["Cu", "2a", 0, 0, 0], ["F", "4c", 0, 0.5, 0], ["F", "4d", 0, 0.5, 0.25], ["F", "4e", 0, 0, 0.1206]], "relaxed_in": "r²SCAN", "starting_structure": "a calculated one from the Materials Project", "slab": {"atoms": 162, "thickness_A": 16.5, "surface_cell": {"a": 8.35, "b": 17.98, "gamma": 76.6}}}, "values": {"mean_surface_energy_J_per_m2": null, "ionisation_energy_eV": null, "electron_affinity_eV": null}, "ground_state": {"method": "r²SCAN", "program": "dft", "energy_above_hull_meV_per_atom": 12, "magnetic_order": "antiferromagnetic"}, "notes_on_the_results": {"notes": ["As cut, the slab seems to have an electric field inside, from a polar cut or from charge that passes between its sides, and it wasn't relaxed. Another termination of this face needn't have one. Such a field tilts a slab's levels, and makes its energy depend on its thickness. So its figures are unreliable, and none is given as a value.", "The remaining notes are on the crystal's structure and ground state.", "The crystal lies 12 meV per atom above another structure of this formula, a measured one (COD 7221242) in space group Cmce.", "Without a U, the gap in r²SCAN of a compound with moments on an open d shell can be several times too narrow."], "on_the_method": {"known_error": "None applies, since it gives no value."}}, "run_times": {"this_property": ["The learned potential PET-OMat, first guess at the structure, which DFT may not use (18 atoms): 8 s on 4 vCPUs (AMD EPYC).", "The learned potential PET-OMat, screening and relaxations of candidate slabs, 8 runs: from 10 s (at most 96 atoms) to 5.3 min (at most 96 atoms, 10 faces) on 16 vCPUs, summing to 18 min.", "r²SCAN single point, 17 runs (spin-polarised): from 28 s (18 atoms, 147 k-points) to 17 min (216 atoms, 8 k-points, cell with vacuum) on 16 vCPUs, summing to 92 min.", "r²SCAN single point, 4 runs (spin-polarised, cell with vacuum): from 10 min (216 atoms, 8 k-points) to 33 min (216 atoms, 21 k-points) on 32 vCPUs, summing to 80 min.", "r²SCAN relaxation in a fixed cell, 6 runs (spin-polarised, cell with vacuum): from 68 s (36 atoms, 18 k-points, 5 steps) to 8.2 min (108 atoms, 15 k-points, 7 steps) on 16 vCPUs (AMD EPYC), summing to 25 min.", "r²SCAN relaxation in a fixed cell, 2 runs (spin-polarised, cell with vacuum, 8 steps): 7.3 min (216 atoms, 3 k-points) and 9.8 min (162 atoms, 15 k-points) on 32 vCPUs (AMD EPYC).", "HSE06 single point with band energies (18 atoms, 36 k-points, bands at 1 k-point, spin-polarised): 60 s on 16 vCPUs (AMD EPYC).", "r²SCAN single point with band energies (18 atoms, 36 k-points, bands at 1 k-point, spin-polarised): 20 s on 4 vCPUs (AMD EPYC).", "r²SCAN single point with band energies, 2 runs (spin-polarised): 15 s (18 atoms, 80 k-points, bands at 1 k-point) and 22 min (162 atoms, 28 k-points, bands at 17 k-points, cell with vacuum) on 16 vCPUs (AMD EPYC).", "r²SCAN single point with band energies (216 atoms, 8 k-points, bands at 11 k-points, spin-polarised, cell with vacuum): 21 min on 32 vCPUs (Intel Xeon).", "HSE06 single point (36 atoms, 15 k-points, spin-polarised, cell with vacuum): 3.7 min on 16 vCPUs (AMD EPYC).", "HSE06 single point (108 atoms, 6 k-points, spin-polarised, cell with vacuum): 11 min on 32 vCPUs (AMD EPYC).", "Together these used 112 vCPU-hours.", "These runs were for 6 cuts of its faces together."]}}